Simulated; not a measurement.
{"formula": "LaYMg2", "space_group": "Fm-3m", "property": "optical response and colour of a metal", "method": {"name": "r²SCAN", "program": "dft", "known_error": "In our tests on 21 metals, its reflectance near 633 nm missed the measured one by 4 percentage points in the median, but by 19 to 28 in copper, TiN and AuAl₂, and in an earlier test by 38 in VN."}, "notes": ["The spectrum is that of independent particles, without local fields or spin–orbit coupling. The free electrons' damping isn't calculated, but taken as 0.1 eV. The transitions between bands are smeared by 0.1 eV, and their lifetimes, which would smooth peaks and dips, are left out.", "A reflectance is a flat surface's at normal incidence, and the colour is that of its mirror reflection in daylight. They and ε are means over polarisations. The film is free-standing and has that mean ε, and the sunlight is AM1.5G. The sphere is far smaller than the wavelength, and a value for a range is a mean over photon energy. The dip is the lowest clear local minimum from 390 to 750 nm, and its place is only rough.", "r²SCAN misplaces the f levels of La, so the transitions from or to them are unreliable.", "The lowest plasmon is taken as the first energy at which ε₁ rises through zero with an ε₂ under 2, or under 5 if that zero is sharp. The strongest peak of energy loss can lie far higher."], "structure": {"cell": {"a": 7.792}, "sites": [["La", "4a", 0, 0, 0], ["Y", "4b", 0.5, 0.5, 0.5], ["Mg", "8c", 0.25, 0.25, 0.25]], "relaxed_in": "r²SCAN", "starting_structure": "a calculated one from the Alexandria database"}, "values": {"unscreened_plasma_energy_of_free_electrons_eV": 3.15, "lowest_plasmon_eV": 4.89, "interband_onset_eV": null, "width_of_clear_window_above_plasmon_eV": 0.0, "reflectance_percent": {"450 nm": 52, "550 nm": 57, "633 nm": 55, "650 nm": 55}, "permittivity_at_633_nm": {"ε1": -2.9, "ε2": 17}, "dip_in_reflectance": {"wavelength_nm": 480, "reflectance_percent": 47}, "interband_ε2": {"0.5 eV": 54, "0.75 eV": 26, "1 eV": 23, "1.25 eV": 23, "1.5 eV": 24, "2 eV": 17, "3 eV": 11, "5 eV": 3.6}, "plasmonic_quality_−ε1/ε2_at_633_nm": 0.17, "colour_CIELAB": {"L*": 79, "a*": -1, "b*": 3, "C*": 3}, "sunlight_absorbed_by_an_opaque_piece_percent": 42, "daylight_through_a_10_nm_film_percent": 28, "absorption_of_a_small_sphere_in_water_um2_per_um3": {"400 to 700 nm": 18, "700 to 1350 nm": 5.9}, "mean_interband_ε2_from_800_to_2500_nm": 27}, "ground_state": {"method": "r²SCAN", "program": "dft", "energy_above_hull_meV_per_atom": 3, "magnetic_order": "none"}, "notes_on_the_results": {"notes": ["The mean ε₁ first rises through zero at 1.00 eV, but with an ε₂ of 24 that is too damped to count as a plasmon. The lowest zero that is sharp, or has little loss, is the plasmon at 4.89 eV.", "Up to 8 eV, the mean ε₂ of the transitions between bands has local peaks of 15 at 2.8 eV and 6.5 at 5.3 eV. It is already over 1 at 0.3 eV, the lowest energy that is looked at, so no onset is given. It is over 1 at the plasmon, so no clear window, in which it would stay under 1, opens there.", "Between 0.5 and 5 eV, a small sphere of it in water absorbs with its most prominent peak at 4.17 eV, where its cross-section for each volume is 135 μm² per μm³ and ε is −2.8 + 3.1i. The sphere's plasmon needs ε₁ near −3.5 and a small ε₂."]}, "run_times": {"this_property": ["r²SCAN single point with independent-particle optics (4 atoms, 8×8×8 k-mesh, 72 bands, k·p interpolation between the k-points): 20 s on 4 vCPUs (AMD EPYC)."]}}